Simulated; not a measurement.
{"formula": "La4Ir2Sn3Ge2", "space_group": "C2/m", "property": "Mössbauer parameters", "of": {"nucleus": "193Ir"}, "method": {"name": "r²SCAN", "program": "dft", "known_error": "These runs use's own PAW data, which differ from the ground state's."}, "notes": ["Spin–orbit coupling is left out, which can move the gradients at and beside Ir and Sn. In our tests it moved some heavy elements' by next to nothing, and Bi's in Bi₂Se₃ by over half."], "structure": {"cell": {"a": 14.42, "b": 4.578, "c": 10.89, "beta": 128.1}, "sites": [["La", "4i", 0.0696, 0, 0.738], ["La", "4i", 0.3321, 0, 0.7221], ["Ir", "4i", 0.2295, 0, 0.1304], ["Sn", "2a", 0, 0, 0], ["Sn", "4i", 0.3783, 0, 0.4494], ["Ge", "4i", 0.3422, 0, 0.0184]], "relaxed_in": "r²SCAN", "starting_structure": "a calculated one, made by putting other elements into a structure from the Materials Project or the Crystallography Open Database and relaxing it with the learned potential PET-OMat"}, "values": {"sites": {"Ir": {"isomer_shift_mm_per_s": 0.05, "quadrupole_splitting_mm_per_s": 2.67, "Vzz_1e21_V_per_m2": 17.0, "asymmetry": 0.37, "Vzz_axis": "along a"}}}, "ground_state": {"method": "r²SCAN", "program": "dft", "energy_above_hull_meV_per_atom": 54, "magnetic_order": "none"}, "notes_on_the_results": {"notes": ["The parameters are for atoms at rest. Velocities are for the γ ray of 73 keV. The splitting has the sign of eQVzz, for the ground level's tabulated quadrupole moment Q of +751 mb (Stone, IAEA, INDC(NDS)-0833, 2021).", "By Löwdin's projections in the DFT code, Ir's d orbitals hold 8.08 electrons, and dxy + dx²−y² − (dxz + dyz)/2 − dz² is +0.08, with z along the axis of Vzz. These counts move charge from anions to cations, so they compare only between sites with like neighbours, and to about 0.03 electron. A positive imbalance makes Vzz more positive, but uneven p orbitals, which aren't counted, often outweigh it.", "The isomer shift is against Ir metal, from the density at the nucleus by a straight line that is fitted to the measured shifts of 7 sites. So few sites make the known error itself unsure, and five of them are complex ions, which we calculated in salts of our own choice."]}, "run_times": {"this_property": ["r²SCAN single point with electric field gradients (11 atoms, 756 k-points): 3.2 min on 4 vCPUs (Intel Xeon).", "r²SCAN single point with electric field gradients on a coarser k-mesh as a check (11 atoms, 375 k-points): 68 s on 4 vCPUs (Intel Xeon).", "r²SCAN single point (11 atoms, 375 k-points): 29 s on 16 vCPUs (AMD EPYC).", "Together these used 25 vCPU-minutes."]}}